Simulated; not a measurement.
{"fragment": "MoO(HCl)(NH2)Cl2", "formula": "MoH3NOCl3", "face": "β-Mo₂N(001)", "about": "Part of a network of reactions for the thermal atomic layer deposition of Mo2N on itself. The slab was cut from the crystal at rev-vdW-DF2's lattice (a = 4.244, c = 7.987 Å), and is 10.3 Å thick, with its lowest 67% of atoms held and Mo and N outermost. In rev-vdW-DF2 it had the lowest surface energy of 12 endings with the film's own formula, of 8 low-index faces that aren't polar, each in its smallest cell. In rev-vdW-DF2's tests of this slab with Cl, CO and an adatom, a finer k-mesh than the energies' moved an energy of adsorption by up to 0.03 eV (1.3%), a wider cell (where the site was the same) by 0.01 eV (0.4%), and more held layers by 0.01 eV (0.6%), where the percentages are of those energies' mean size. In rev-vdW-DF2 3.5% of the bulk crystal's phonon modes are imaginary, down to 125i cm⁻¹, so it may distort, though this slab didn't. By that functional's static energies this ending would take up more N wherever the film is stable, so a lone fragment here binds to a face that would probably be partly covered. Vibrations are taken on a rigid slab, so by the reduced mass the stretch of a bond to one of its N, other than H's, can be a quarter or more too low. The film is taken to be this form of the crystal, though it may grow in another, or be amorphous.", "method": "Plane-wave PAW DFT. rev-vdW-DF2 made the structures and vibrations, from starts that learned potentials proposed, and r²SCAN+rVV10, optB88-vdW and RPBE are single points on those structures. optB88-vdW is close kin to rev-vdW-DF2, so their agreement shows little, and RPBE has no dispersion, so it binds large fragments too weakly. A star marks what is adsorbed. Each fragment is alone in its cell on a clean face, where a film that grows is crowded and rough. Energies are electronic, with no zero-point energy unless they say so. The slab is Mo72N36, with its lowest 72 atoms held, in a cell of 1.08 nm² by 27.5 Å, with a dipole correction. Its k-mesh is 2×2 shifted for structures and 3×3 shifted for energies, which are extrapolated from a Gaussian smearing of 0.2 eV. Each energy had a search for lower electronic states. rev-vdW-DF2's also tested for a magnet, and the other methods have spin only where it found one. Free molecules and solids were relaxed in rev-vdW-DF2 too, in cells and meshes of their own, and each method has one cutoff for them and the slab. Atoms count as bonded within 1.22 times the sum of their covalent radii plus 0.1 Å, and hollows of different stacking aren't told apart. Wavenumbers are with the slab held still, so by the reduced mass the stretch of a bond to one of its atoms is too low, by up to about half where that atom is much the lighter.", "search": "The learned potential PET-MAD relaxed 112 starts, which were made by docking it at random sites. It then tried 96 changes to the lowest. Another learned potential relaxed 144 more starts. DFT relaxed 3 of the proposed structures.", "known_errors": ["Against 9 binding energies of H, O and small molecules on Ru, Rh and Ir, derived from measurements, the mean absolute error was 0.33 eV (29% of the mean size) in rev-vdW-DF2, 0.49 (43%) in r²SCAN+rVV10, 0.33 (29%) in optB88-vdW and 0.29 (25%) in RPBE. In rev-vdW-DF2, all of them were too strong. RPBE's error is mostly that of NH₃ and two alkanes, which it binds too weakly or not at all. In rev-vdW-DF2, 7 differences between them of over 0.2 eV (0.61 on average) were 25% off, and 100% had the right sign. So rev-vdW-DF2 missed our pass mark (0.2 eV and 25%, with differences under 50% off and 85% right in sign). Trends between faces are barely tested. No measured case had a halogen, a precursor or a large ligand, or was on Mo or a compound.", "In all 26 whole reactions that were checked against tabulated enthalpies (of metal halides, carbonyls and RuO₄), all four methods put the way from the gaseous precursor to the film too far uphill, by a mean 1.6 to 1.9 eV a molecule (47% to 57% of the mean size). Their spread doesn't show this error, and how it's shared among the steps is unknown.", "A random 75 early fragments were searched again, about three times as hard and from another seed. In rev-vdW-DF2 that found a state over 0.1 eV lower (3% of a mean formation energy) in 6 of them, by at most 0.8 eV. The larger ones among them had had about 50 to 65 starts on PET-MAD, where later ones have 112."], "first_starts_that_became_something_else_on_PET-MAD": {"MoO(NH2)Cl2* + Cl* + H*": 29, "MoO(NH2)Cl3* + H*": 19, "MoO(NH2)Cl* + 2 Cl* + H*": 14, "MoO(NH3)Cl3*": 10, "others": 30}, "formation_energy_eV": {"reaction": "Mo(solid) + 3 HCl(g) + NH3(g) + H2O(g) → MoO(HCl)(NH2)Cl2* + 2.5 H2(g)", "rev-vdW-DF2": -6.2, "r²SCAN+rVV10": -6.69, "optB88-vdW": -6.51, "RPBE": -3.97, "range": "2.72 eV, 47% of their mean size (0.49 eV without RPBE)", "signs": "agree"}, "in_rev-vdW-DF2": {"bonded": "Mo to 4 Mo; Cl to 1 Mo (×2); N to 1 Mo; O to 1 Mo", "bonds_to_the_slab_Å": {"Mo1–Mo(s)": [2.79, 2.81, 2.83, 2.94], "Cl4–Mo(s)": [2.46], "Cl5–Mo(s)": [2.49], "N6–Mo(s)": [2.11], "O9–Mo(s)": [2.0]}, "own_bonds_Å": {"Mo1–Cl2": 2.82, "Cl2–H3": 1.36, "Mo1–Cl4": 2.47, "Mo1–Cl5": 2.46, "Mo1–N6": 2.12, "N6–H7": 1.02, "N6–H8": 1.02, "Mo1–O9": 1.89}, "bader_charge_e": -1.28, "bader_charges_e": {"Mo1": 1.28, "Cl2": -0.39, "H3": 0.4, "Cl4": -0.57, "Cl5": -0.58, "N6": -1.16, "H7": 0.37, "H8": 0.36, "O9": -0.99}, "work_function_eV": {"clean": 4.15, "with_it": 4.29}, "d_band_centre_of_the_bonded_atoms_when_clean_eV": -0.3, "largest_move_of_a_slab_atom_Å": 0.13, "wavenumbers_cm-1": "37 59 66 92 102 117 148 194 198 211 215 267 272 288 422 436 526 539 562 639 666 760 779 1492 2016 3341 3423", "poses_and_their_eV_above_it_on_the_structures_mesh": [["Mo to 4 Mo; Cl to 1 Mo (×2); N to 1 Mo; O to 1 Mo", 0.0], ["Mo to 4 Mo; Cl to 1 Mo (×2); N to 1 Mo; O to 1 Mo", 0.09], ["Mo to 4 Mo; Cl to 1 Mo (×2); N to 1 Mo; O to 1 Mo", 0.21]], "structure_Å": "Mo1 0.00 0.00 1.73; Cl2 -0.55 -0.75 4.40; H3 -1.25 -1.35 3.39; Cl4 -1.65 1.77 2.21; Cl5 1.74 1.66 2.25; N6 1.55 -1.43 1.92; H7 2.39 -1.07 2.38; H8 1.25 -2.28 2.41; O9 -1.31 -1.36 1.77; Mo(s) -1.39 -1.43 -0.23; Mo(s) 1.57 1.51 -0.23; Mo(s) -1.35 1.51 -0.22; Mo(s) 1.53 -1.40 -0.18"}, "run_times": ["a search for a fragment's poses with the learned potential PET-MAD (117 atoms): 1,382 s on 16 vCPUs (AMD EPYC).", "relaxations with a learned potential, and not DFT (117 atoms): 37 s on one shared H100.", "rev-vdW-DF2 relaxation of a slab, 4 runs (108 to 117 atoms): 56 to 674 s each on 16 vCPUs (AMD EPYC, Intel Xeon).", "rev-vdW-DF2 single point on a slab, with a search for lower electronic states, 3 runs (108 to 117 atoms): 31 to 1,487 s each on 16 vCPUs (AMD EPYC, Intel Xeon).", "r²SCAN+rVV10 single point on a slab, with a search for lower electronic states, 2 runs (108 to 117 atoms): 227 to 286 s each on 16 vCPUs (AMD EPYC).", "optB88-vdW single point on a slab, with a search for lower electronic states, 2 runs (108 to 117 atoms): 95 to 134 s each on 16 vCPUs (Intel Xeon).", "RPBE single point on a slab, with a search for lower electronic states, 2 runs (108 to 117 atoms): 122 to 306 s each on 16 vCPUs (Intel Xeon).", "rev-vdW-DF2 force constants of an adsorbate by finite differences in the DFT code, 2 runs (117 atoms): 1,100 to 1,308 s each on 16 vCPUs (Intel Xeon)."]}